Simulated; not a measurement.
{"formula": "TlTa2S4", "space_group": "Imm2", "property": "relaxed structure and formation energy", "method": {"name": "r²SCAN", "program": "our DFT code", "known_error": "On compounds other than oxides and halides in our tests, it missed measured formation enthalpies by 0.06 eV per atom and volumes by 1.6% on average. Its competing phases and elements may have used any of our builds. Put on one zero, their energies agreed within 0.13 meV per atom in nine of ten, but about one magnetic run in fifty ended in another state."}, "notes": ["A learned potential took the relaxation's first steps, and DFT finished it. No distortion of lower symmetry was looked for, except any that an order of spins or orbitals brings, so the crystal may be unstable against one.", "The values with spin–orbit coupling rest on a further run, with no atom moved. All the others leave it out. In our tests on six compounds, our DFT code and VASP differed by 0.01 eV per atom on average in the coupling's effect on the formation energy.", "The hull is built from a list of measured and predicted phases of these elements, in the same method. Most of those were relaxed by a learned potential and then loosely by DFT, which in a few left the potential's cell as it was.", "In our tests the cohesive energies of 22 transition metals missed by 0.4 eV per atom on average, and a compound carries its elements' errors in proportion.", "Without spin–orbit coupling, which lowers free atoms of Tl, Pb, Bi and Po, the cohesive energy is too high.", "The states at the Fermi level are averaged over about 0.1 eV.", "A label such as S1 counts that element's sites, in the structure's order.", "The formation energy is relative to hcp Tl, bcc Ta and orthorhombic S₈.", "Our list of phases has no other structure of this formula, so none was compared."], "values": {"formation_energy_eV_per_atom": -1.152, "energy_above_hull_meV_per_atom": 0, "cohesive_energy_eV_per_atom": 5.41, "band_gap_eV": 0.0, "states_at_fermi_level_per_eV_per_atom": 0.31, "unenhanced_sommerfeld_coefficient_mJ_per_K2_per_mol_of_atoms": 0.74, "density_g_per_cm3": 7.26, "volume_Å3_per_atom": 22.7, "magnetic_order": "none", "formation_energy_with_spin_orbit_eV_per_atom": -1.127, "band_gap_with_spin_orbit_eV": 0.0, "states_at_fermi_level_with_spin_orbit_per_eV_per_atom": 0.32, "dimensions_of_bonding": 3, "is_polar": true, "nearest_neighbours_Å": {"Ta–S": 2.46, "Tl–S": 3.14}, "neighbours": {"Tl": "6 S (2 at 3.14 and 4 at 3.21 Å) and 2 Tl at 3.37 Å", "Ta": "6 S (1 at 2.46, 2 at 2.47 and 3 at 2.48 Å) and 6 Ta (4 at 3.35 and 2 at 3.37 Å) [TaS₆ trigonal prism]", "S1": "3 Ta (2 at 2.47 and 1 at 2.48 Å) and 1 Tl at 3.14 Å", "S2": "3 Ta (1 at 2.46 and 2 at 2.48 Å) and 2 Tl at 3.21 Å"}, "lowest_mixture_of_other_formulas": [{"formula": "Tl2Ta3S6", "space_group": "R32", "share_of_atoms": 0.524, "formation_energy_eV_per_atom": -1.111, "structure_is_by_analogy": true}, {"formula": "TlTa3S6", "space_group": "P6_3/mcm", "share_of_atoms": 0.476, "formation_energy_eV_per_atom": -1.187, "structure_is_by_analogy": true}], "energy_above_that_mixture_meV_per_atom": -4}, "structure": {"cell": {"a": 3.374, "b": 16.256, "c": 5.795}, "sites": [["Tl", "2a", 0, 0, 0], ["Ta", "4d", 0, 0.2503, 0.012], ["S", "4d", 0, 0.1551, 0.6773], ["S", "4d", 0, 0.3445, 0.6788]], "relaxed_in": "r²SCAN", "before_relaxation": {"source": "a calculated one, made by putting other elements into a structure from the Materials Project or the Crystallography Open Database and relaxing it with the learned potential PET-OMat", "space_group": "Imm2", "cell": {"a": 3.397, "b": 16.376, "c": 5.793}, "sites": [["Tl", "2a", 0, 0, 0], ["Ta", "4d", 0, 0.2501, 0.014], ["S", "4d", 0, 0.1552, 0.6783], ["S", "4d", 0, 0.3446, 0.6805]]}}, "notes_on_the_results": {"notes": ["Through its 6 S, Tl shares faces with 2 Ta, edges with 2 Tl, and corners with 12 Ta. Through its 6 S, Ta shares a face with 1 Tl, edges with 6 Ta, and corners with 6 Tl.", "The relaxed crystal is itself among the listed phases, one built by analogy with a form of InTa₂S₄.", "No lower state came from starting with parallel or opposed spins."]}, "run_times": {"relaxation_and_ground_state": ["The learned potential PET-MAD, first guess at the structure, which DFT may not use (7 atoms): 12 s on 4 vCPUs (Intel Xeon).", "Our DFT code, r²SCAN single point, 9 runs: from 6 s (7 atoms, 60 k-points, spin-polarised) to 60 s (14 atoms, 144 k-points, spin-polarised, light settings) on 4 vCPUs, summing to 3.6 min.", "Our DFT code, r²SCAN single point, 2 runs (14 atoms, spin-polarised, light settings): 7 s (120 k-points) and 10 s (144 k-points) on 16 vCPUs (AMD EPYC).", "Our DFT code, r²SCAN relaxation, 2 runs (7 atoms): 20 s (675 k-points, 5 steps) and 32 s (288 k-points, 6 steps) on 16 vCPUs (Intel Xeon).", "Our DFT code, r²SCAN single point with band energies (7 atoms, 288 k-points, bands at 229 k-points): 27 s on 4 vCPUs (Intel Xeon 6975P-C).", "Our DFT code, r²SCAN single point with density of states (7 atoms, 135 k-points, 1,080-point k-mesh for the density of states): 14 s on 4 vCPUs (AMD EPYC 9R45).", "Our DFT code, r²SCAN+SOC single point with density of states (7 atoms, 135 k-points, 1,080-point k-mesh for the density of states): 44 s on 4 vCPUs (Intel Xeon 6975P-C).", "Together these used 39 vCPU-minutes."]}}